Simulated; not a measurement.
{"material": "amorphous Ta₀.₇Dy₀.₃O₂.₂ on 4H-SiC", "family": "amorphous insulators on GaN and silicon carbide", "design": {"channel": "4H-SiC", "host": "Ta", "guest": "Dy", "share": 0.3, "nitrogen": 0}, "what": "one cell of amorphous Ta₀.₇Dy₀.₃O₂.₂", "formula": "Dy9Ta21O66", "method": "Quenched from the melt with the learned potential PET-MAD, which also gave the vibrations, and relaxed with its cell in r²SCAN (our DFT code). The gap with vibrations is from one snapshot, so its difference from the gap at rest is noisy. A gap is at Γ. It passes over one filled level for every 20 anions, and up to as many empty ones that are spread over fewer than ten atoms. The optical permittivity is from r²SCAN in VASP.", "check_against_measurements": {"summary": "Barriers for holes were compared with 18 photoemission values from three groups, mostly of simple oxides on GaN. A change of insulator within one group's values was 0.63 eV off, against 1.03 eV for predicting no change, but among the metal oxides alone it was hardly better than predicting no change. Barriers for electrons failed the same check (1.6 eV off, no better than no change), and oxynitrides, the interface's own dipole and the other properties are unchecked.", "properties": {"barrier for holes": {"bar": "missed, with an error in a change of 0.63 eV, where 0.5 was allowed and predicting no change gives 1.03", "least_change_taken_as_resolved": "0.65 eV"}}, "failed": {"barrier for electrons": "an error in a change of 1.63 eV, against a bar of 0.50 and 1.60 for predicting no change"}}, "known_limit": "Against 12 measured cases on GaN and SiC, ten of this method's conduction edges were within about 0.8 eV, as often high as low. MgO's was about 3 eV too low, and that of an oxide of Al and Ti 1.5 eV too high. So a change in the barrier for electrons between insulators was no better than predicting none. Where our DFT code holds a lanthanide's 4f shell in the core, it uses pslibrary's PAW files with an added f projector. That projector was set by agreement with VASP, so a repeat in VASP isn't wholly independent.", "caveats": ["The learned potential treated Dy as Y. DFT has Dy with its 4f shell in the core, so the edges leave out any 4f levels.", "By our own rule, a cell is partly crystallised if its cations' strongest Bragg peak is over half a perfect crystal's. Glassy ones have 0.15 to 0.4 of it, and some lie between.", "The hybrid's gaps of these glasses can miss those of real films by about 2 eV either way. Silica's is 9.9 eV against a measured 8.9 (Afanas'ev and Stesmans, 2000), and MgO's barriers on GaN are 2.3 eV for holes and 0.1 for electrons, against a measured 1.2 and 2.8 (Supardan and colleagues, 2019)."], "quench_ps": 13.8, "partly_crystallised": false, "density_g_cm3": 7.499, "optical_permittivity_zz": 4.04, "gap_ev": {"r2scan": 4.088, "hse06": 5.15, "dielectric_dependent_pbe0": 5.896, "dielectric_dependent_pbe0_with_vibrations": 5.438}, "cations": {"Dy": {"anions_around": 6.667, "median_bond_angstrom": 2.303}, "Ta": {"anions_around": 5.667, "median_bond_angstrom": 1.966}}, "largest_force_left_ev_angstrom": 0.05, "structure_from_learned_potential": {"lattice_angstrom": [[11.33, 0.0, 0.0], [0.0, 11.33, 0.0], [0.0, 0.0, 11.33]], "sites_fractional": [["O", 0.6458, 0.6168, 0.9589], ["Ta", 0.801, 0.8317, 0.5166], ["O", 0.9531, 0.1357, 0.2584], ["O", 0.2485, 0.622, 0.0873], ["Ta", 0.0753, 0.387, 0.37], ["Ta", 0.3812, 0.9246, 0.6786], ["O", 0.1009, 0.9325, 0.3598], ["O", 0.8288, 0.5579, 0.7763], ["O", 0.3788, 0.0271, 0.8166], ["O", 0.9792, 0.0681, 0.9933], ["Ta", 0.368, 0.7318, 0.1159], ["O", 0.3355, 0.7695, 0.7067], ["Ta", 0.9287, 0.4502, 0.8729], ["O", 0.2591, 0.3247, 0.0739], ["O", 0.7721, 0.1822, 0.4795], ["Dy", 0.9659, 0.7018, 0.7361], ["Ta", 0.3455, 0.3353, 0.5016], ["O", 0.5558, 0.6533, 0.7254], ["Ta", 0.4951, 0.5873, 0.8722], ["O", 0.6787, 0.7393, 0.1946], ["O", 0.585, 0.4582, 0.7905], ["Dy", 0.974, 0.1838, 0.832], ["O", 0.8051, 0.9488, 0.2134], ["O", 0.4788, 0.3586, 0.2109], ["O", 0.8936, 0.7648, 0.3748], ["O", 0.9578, 0.3558, 0.7305], ["O", 0.9974, 0.1568, 0.6213], ["O", 0.7767, 0.6958, 0.6102], ["O", 0.4619, 0.8487, 0.2303], ["O", 0.9526, 0.3643, 0.4755], ["Dy", 0.5803, 0.0984, 0.4983], ["O", 0.6035, 0.2969, 0.0144], ["O", 0.4112, 0.2725, 0.8715], ["O", 0.326, 0.5679, 0.8137], ["O", 0.4322, 0.4745, 0.9868], ["O", 0.6322, 0.0985, 0.9001], ["O", 0.8189, 0.3152, 0.9124], ["O", 0.4959, 0.277, 0.4651], ["O", 0.0197, 0.8391, 0.8673], ["Ta", 0.314, 0.1741, 0.7885], ["Dy", 0.2099, 0.4851, 0.9639], ["Dy", 0.7698, 0.3529, 0.1026], ["O", 0.7526, 0.1552, 0.1286], ["O", 0.2035, 0.2899, 0.4141], ["O", 0.6238, 0.5299, 0.5135], ["Ta", 0.7953, 0.1391, 0.3027], ["O", 0.3763, 0.4634, 0.3916], ["Ta", 0.6053, 0.108, 0.0601], ["Ta", 0.8615, 0.2639, 0.6003], ["O", 0.669, 0.8425, 0.4108], ["O", 0.3124, 0.4567, 0.6101], ["O", 0.0283, 0.3565, 0.2206], ["O", 0.8541, 0.7651, 0.0387], ["O", 0.147, 0.5368, 0.3619], ["O", 0.8024, 0.9415, 0.8616], ["Ta", 0.9377, 0.9, 0.296], ["Dy", 0.6463, 0.2793, 0.8118], ["O", 0.8006, 0.1648, 0.73], ["O", 0.7398, 0.3779, 0.6449], ["O", 0.5508, 0.8981, 0.7582], ["Dy", 0.0653, 0.9959, 0.547], ["O", 0.4301, 0.6225, 0.2421], ["O", 0.0345, 0.888, 0.1431], ["O", 0.2291, 0.9815, 0.6418], ["O", 0.1684, 0.174, 0.8569], ["O", 0.3346, 0.6713, 0.4979], ["Dy", 0.0944, 0.2068, 0.1041], ["O", 0.6329, 0.0567, 0.3106], ["O", 0.8629, 0.5166, 0.0277], ["O", 0.0428, 0.3467, 0.9603], ["O", 0.8804, 0.9895, 0.4271], ["O", 0.743, 0.3001, 0.2944], ["O", 0.45, 0.7199, 0.9744], ["Ta", 0.6793, 0.5492, 0.6638], ["O", 0.3177, 0.2212, 0.6274], ["Ta", 0.6189, 0.8833, 0.2494], ["O", 0.0536, 0.5642, 0.8653], ["Ta", 0.4289, 0.3185, 0.0655], ["O", 0.2789, 0.8694, 0.0736], ["O", 0.6976, 0.5127, 0.1887], ["O", 0.5815, 0.1315, 0.6875], ["O", 0.4511, 0.9645, 0.5378], ["Ta", 0.6715, 0.002, 0.7574], ["Ta", 0.7482, 0.636, 0.0808], ["Ta", 0.1882, 0.9191, 0.2043], ["Ta", 0.28, 0.62, 0.6552], ["O", 0.6144, 0.9482, 0.0869], ["Dy", 0.5908, 0.4367, 0.3419], ["O", 0.2491, 0.7641, 0.2777], ["O", 0.4475, 0.1464, 0.091], ["O", 0.7268, 0.9588, 0.6029], ["O", 0.9528, 0.8513, 0.6053], ["Ta", 0.302, 0.6161, 0.3489], ["O", 0.2091, 0.0769, 0.1893], ["Ta", 0.9225, 0.9067, 0.9727], ["O", 0.1232, 0.6388, 0.643]]}, "structure_after_r2scan": {"lattice_angstrom": [[10.72, -0.163, -0.108], [-0.163, 11.324, 0.093], [-0.108, 0.093, 11.53]], "sites_fractional": [["O", 0.6276, 0.6369, 0.9634], ["Ta", 0.8156, 0.8405, 0.515], ["O", 0.9688, 0.1081, 0.2674], ["O", 0.1952, 0.5949, 0.0523], ["Ta", 0.063, 0.3839, 0.3637], ["Ta", 0.3972, 0.9279, 0.7045], ["O", 0.1339, 0.9372, 0.3691], ["O", 0.8243, 0.5658, 0.766], ["O", 0.3697, 0.0229, 0.8453], ["O", 0.0064, 0.0644, 0.9897], ["Ta", 0.3142, 0.7057, 0.0864], ["O", 0.3116, 0.7823, 0.7075], ["Ta", 0.9097, 0.4543, 0.867], ["O", 0.2561, 0.3091, 0.0718], ["O", 0.7674, 0.1827, 0.4822], ["Dy", 0.9834, 0.7, 0.7312], ["Ta", 0.3524, 0.3401, 0.4943], ["O", 0.5232, 0.6419, 0.7017], ["Ta", 0.4832, 0.5831, 0.8654], ["O", 0.65, 0.7389, 0.197], ["O", 0.5944, 0.4677, 0.7994], ["Dy", 0.9635, 0.1855, 0.8408], ["O", 0.794, 0.9466, 0.2387], ["O", 0.4834, 0.3623, 0.2069], ["O", 0.9106, 0.7851, 0.3815], ["O", 0.9513, 0.3571, 0.73], ["O", 0.9948, 0.1615, 0.6251], ["O", 0.7792, 0.699, 0.6033], ["O", 0.432, 0.9052, 0.2842], ["O", 0.9428, 0.3699, 0.476], ["Dy", 0.5711, 0.0931, 0.5091], ["O", 0.614, 0.2938, 0.0205], ["O", 0.4212, 0.2664, 0.8638], ["O", 0.3147, 0.5545, 0.7972], ["O", 0.4235, 0.4678, 0.9777], ["O", 0.646, 0.0938, 0.9043], ["O", 0.8074, 0.3112, 0.9049], ["O", 0.5052, 0.2766, 0.4551], ["O", 0.0427, 0.8182, 0.8811], ["Ta", 0.3137, 0.1651, 0.7777], ["Dy", 0.2028, 0.4435, 0.9344], ["Dy", 0.8017, 0.3534, 0.1066], ["O", 0.7669, 0.1506, 0.1353], ["O", 0.1966, 0.2904, 0.4116], ["O", 0.6241, 0.5327, 0.5024], ["Ta", 0.7952, 0.1322, 0.3159], ["O", 0.3871, 0.4685, 0.3756], ["Ta", 0.6127, 0.1073, 0.059], ["Ta", 0.8603, 0.271, 0.6032], ["O", 0.6657, 0.8429, 0.4172], ["O", 0.3396, 0.4681, 0.592], ["O", 0.0058, 0.3431, 0.2186], ["O", 0.8462, 0.7732, 0.0452], ["O", 0.1403, 0.5326, 0.3548], ["O", 0.8294, 0.948, 0.8599], ["Ta", 0.9643, 0.9208, 0.2931], ["Dy", 0.6267, 0.2764, 0.8098], ["O", 0.7846, 0.1637, 0.7267], ["O", 0.7235, 0.3781, 0.6418], ["O", 0.5606, 0.8861, 0.7778], ["Dy", 0.0809, 0.0108, 0.5508], ["O", 0.4115, 0.6305, 0.208], ["O", 0.0338, 0.892, 0.1461], ["O", 0.2459, 0.0257, 0.6645], ["O", 0.1683, 0.216, 0.8361], ["O", 0.3428, 0.6829, 0.4815], ["Dy", 0.0962, 0.1908, 0.117], ["O", 0.6285, 0.0627, 0.3234], ["O", 0.8478, 0.5269, 0.0095], ["O", 0.0212, 0.3406, 0.9718], ["O", 0.8906, 0.9983, 0.4384], ["O", 0.7558, 0.2952, 0.2931], ["O", 0.4098, 0.7121, 0.953], ["Ta", 0.6706, 0.5536, 0.6535], ["O", 0.3343, 0.236, 0.6225], ["Ta", 0.6145, 0.8851, 0.2619], ["O", 0.0549, 0.5496, 0.8496], ["Ta", 0.4351, 0.314, 0.0659], ["O", 0.2772, 0.8709, 0.0833], ["O", 0.7184, 0.5117, 0.1933], ["O", 0.5518, 0.1087, 0.6987], ["O", 0.4444, 0.9481, 0.5529], ["Ta", 0.6884, 0.0004, 0.7633], ["Ta", 0.737, 0.6431, 0.0852], ["Ta", 0.2621, 0.9254, 0.2378], ["Ta", 0.2971, 0.6266, 0.6414], ["O", 0.5949, 0.9498, 0.1038], ["Dy", 0.6085, 0.4265, 0.3414], ["O", 0.2236, 0.7438, 0.2581], ["O", 0.4473, 0.1445, 0.0904], ["O", 0.727, 0.9581, 0.6087], ["O", 0.9716, 0.8595, 0.6133], ["Ta", 0.3025, 0.6146, 0.3414], ["O", 0.2328, 0.0792, 0.2026], ["Ta", 0.9526, 0.8978, 0.9815], ["O", 0.1296, 0.6258, 0.6256]]}, "run_times": ["r²SCAN and HSE06 on the channel's crystal in our DFT code (8 atoms): 8 s on 16 vCPUs (Intel Xeon).", "melt, quench and vibrations of the glass with PET-MAD, 6 runs (96 atoms): 2,187 to 2,338 s each on 4 vCPUs (AMD EPYC).", "r²SCAN relaxation of the glass in our DFT code, 6 runs (96 atoms): 128 to 1,449 s each on 16 vCPUs (AMD EPYC, Intel Xeon).", "levels of the glass in our DFT code, once with HSE06 and twice with dielectric-dependent PBE0, 6 runs (96 atoms): 197 to 603 s each on 16 vCPUs (AMD EPYC, Intel Xeon).", "melt and quench of the insulator on the channel with PET-MAD, 10 runs (276 atoms): 785 to 4,200 s each on 16 vCPUs (AMD EPYC, Intel Xeon).", "r²SCAN relaxation of the stack in our DFT code, 10 runs (372 atoms): 225 to 740 s each on 16 vCPUs (Intel Xeon)."]}